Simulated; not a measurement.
{"formula": "K4TlY3O8", "space_group": "R-3m", "property": "refractive index and optical absorption", "method": {"name": "r²SCAN by independent particles, moved to HSE06's gap, without excitons, local fields, phonons or spin–orbit coupling", "program": "dft", "known_error": "In our tests on 54 crystals with direct gaps over 1.2 eV, it missed the refractive index measured below the gap by 3% on average, while Abbe numbers were about a quarter too high, and absorption near the edge was often only half the measured."}, "notes": ["If p, d or f levels of Tl form a band edge, spin–orbit coupling mixes them, which can shrink the spread between polarisations.", "The onsets share the error of HSE06's gap. In our tests on 150 semiconductors to which it gave 1 to 4 eV, HSE06 missed the measured gap by 0.3 eV on average, and was up to about 1 eV too narrow in ionic ones.", "The remaining notes are on the crystal's structure and ground state.", "The gap in r²SCAN is typically 20 to 30% too narrow, by our tests."], "values": {"refractive_index_at_long_wavelengths": 1.89, "electronic_permittivity": 3.57, "refractive_index_at_589_nm": 1.94, "refractive_index_at_589_nm_by_polarisation": {"across c": 1.98, "along c": 1.86}, "birefringence_at_long_wavelengths": 0.101, "birefringence_at_589_nm": 0.118, "abbe_number": 22, "onset_of_direct_absorption_at_1_per_μm_eV": 3.41, "onset_above_band_gap_eV": 0.4, "onset_of_direct_absorption_at_10_per_μm_eV": 4.03, "direct_absorption_at_589_nm_per_μm": 0, "efficiency_of_an_ideal_solar_cell_0.5_μm_thick_by_direct_absorption_percent": 1.4}, "structure": {"cell": {"a": 6.896, "c": 18.605}, "sites": [["K", "3a", 0, 0, 0], ["K", "9e", 0.5, 0, 0], ["Tl", "3b", 0, 0, 0.5], ["Y", "9d", 0.5, 0, 0.5], ["O", "6c", 0, 0, 0.2281], ["O", "18h", 0.1635, 0.8365, 0.1025]], "relaxed_in": "r²SCAN", "starting_structure": "a calculated one from the Alexandria database"}, "ground_state": {"method": "r²SCAN", "program": "dft", "energy_above_hull_meV_per_atom": 16, "magnetic_order": "none"}, "notes_on_the_results": {"notes": ["Every transition is moved up by 0.96 eV, which makes the least direct gap 3.37 eV, as in HSE06. The band gap in HSE06 is 3.01 eV, and without phonons nothing is absorbed between the two. The calculated cell is nearly 4 copies of a smaller one, whose bands it folds together, so the least direct gap here may be an indirect gap of that smaller cell.", "The transition across r²SCAN's least direct gap, at Γ in this cell's folded zone, is allowed: its Kane energy 2|p|²/m is 1.27 eV, as a mean over polarisations (1.9 across c and 0.00 along c). That is summed over the 2 transitions within about 0.03 eV of the lowest.", "Some polarisation reaches 1 per μm at 3.39 eV, and at 3.56 eV all of them do, a spread of 0.17 eV. By axis, it is first reached at 3.39 eV across c and 3.56 eV along c.", "Up to 10 eV, the mean ε₂, smoothed by 0.1 eV, has peaks of 1.7 at 4.7 eV, 2.9 at 6.7 eV, 2.7 at 7.5 eV and 4.0 at 8.9 eV.", "Sunlight (AM1.5G) offers 1.8 mA/cm² above the band gap of 3.01 eV, of which a film 500 nm thick on a mirror, with no reflection at its front, absorbs 0.6 by direct transitions. With only the radiative loss of a perfect absorber with that gap, a film's efficiency would be 1.4%."]}, "run_times": {"this_property": ["HSE06 single point with band energies (16 atoms, 50 k-points, bands at 2 k-points): 35 s on 16 vCPUs (Intel Xeon).", "r²SCAN single point with independent-particle optics (16 atoms, 4×4×4 k-mesh, 133 bands, k·p interpolation between the k-points): 43 s on 4 vCPUs (Intel Xeon).", "r²SCAN single point with independent-particle optics (16 atoms, 4×4×4 k-mesh, 1 k-point for the optics, 40 empty bands): 26 s on 4 vCPUs (Intel Xeon).", "Together these used 14 vCPU-minutes."]}}